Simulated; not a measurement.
{"formula": "C3H5BrN2O", "space_group": "P2_1/c", "property": "spin–orbit splittings at the band edges", "method": {"name": "r²SCAN with spin–orbit coupling", "program": "dft", "known_error": "In our tests on 11 semiconductors with no atom heavier than tellurium, r²SCAN's split-off energies were typically 5% under the measured ones (in Carrier and Wei, arXiv:cond-mat/0403409), while its gaps are usually too narrow, and its spin splittings have had only one test against measurement (Sakano et al., arXiv:1205.3005)."}, "notes": ["The bands, and so the gap, were made self-consistent with spin–orbit coupling, with no atom moved.", "The crystal has an inversion, which with time reversal keeps every level twofold, so no band's spins are split.", "Coordinates of k are in the reciprocal axes of the conventional cell.", "The remaining notes are on the crystal's structure and ground state.", "In a crystal of molecules, the gap in r²SCAN+rVV10 was typically 35 to 45% narrower than by G₀W₀ in our tests."], "values": {"r²SCAN_gap_without_the_coupling_eV": 4.24, "r²SCAN_gap_with_the_coupling_eV": 4.17, "valence_top_at": "near k = (0, 0.25, 0)", "conduction_bottom_at": "zone-boundary point k = (0.5, 0, 0)", "valence_spin_splitting_meV": 0, "valence_spin_splitting_coefficient_α_eV_Å": 0, "conduction_spin_splitting_meV": 0, "conduction_spin_splitting_coefficient_α_eV_Å": 0}, "structure": {"cell": {"a": 4.311, "b": 10.911, "c": 11.714, "beta": 107.92}, "sites": [["C", "4e", 0.1081, 0.077, 0.2088], ["C", "4e", 0.2044, 0.5496, 0.8653], ["C", "4e", 0.352, 0.5955, 0.7869], ["H", "4e", 0.0181, 0.1988, 0.4008], ["H", "4e", 0.0097, 0.1512, 0.1476], ["H", "4e", 0.1941, 0.5813, 0.9512], ["H", "4e", 0.364, 0.529, 0.6183], ["H", "4e", 0.4911, 0.678, 0.7904], ["O", "4e", 0.1323, 0.6295, 0.1401], ["N", "4e", 0.0553, 0.0568, 0.3135], ["N", "4e", 0.2907, 0.5155, 0.6927], ["Br", "4e", 0.3947, 0.1815, 0.9778]], "relaxed_in": "r²SCAN+rVV10", "starting_structure": "a measured one from the Crystallography Open Database"}, "ground_state": {"method": "r²SCAN+rVV10", "program": "dft", "energy_above_hull_meV_per_atom": 344, "magnetic_order": "none"}, "notes_on_the_results": {"notes": ["Without the coupling, neither edge is a threefold level that lies clear of the other bands, so no split-off energy is given."]}, "run_times": {"this_property": ["r²SCAN single point, 2 runs (48 atoms): 8 s (20 k-points) and 9 s (84 k-points) on 16 vCPUs (AMD EPYC).", "r²SCAN single point with band energies, 3 runs (48 atoms, 20 k-points): from 6 s (bands at 20 k-points) to 13 s (bands at 75 k-points) on 16 vCPUs (AMD EPYC), summing to 28 s.", "r²SCAN+SOC single point with band energies (48 atoms, 20 k-points, with a search for the band edges over many further k-points): 15 s on 16 vCPUs (AMD EPYC).", "Together these used 16 vCPU-minutes."]}}